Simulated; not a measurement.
{"formula": "Hf3Co4As4", "space_group": "Pm", "property": "electric field gradients and quadrupole couplings", "method": {"name": "r²SCAN", "program": "dft", "known_error": "In our tests on 74 crystals, none a known magnet or with a U, 83 quadrupole couplings lay typically 10% from the measured ones, but small ones can be far off, and in four salts with nearly degenerate d orbitals Fe's Mössbauer splittings were mostly 1.6 to 3 times too large."}, "notes": ["The gradients are for atoms at rest. Vzz is the tensor's principal value of largest size. A coupling is the size of eQVzz/h, for the isotope's tabulated quadrupole moment Q (Stone, IAEA, INDC(NDS)-0833, 2021). A site's number counts its element's sites in the structure's order.", "Spin–orbit coupling is left out, which can move the gradients at and beside Hf. In our tests it moved some heavy elements' by next to nothing, and Bi's in Bi₂Se₃ by over half.", "The gradients are those of the magnetic state, whose order, uneven filling of the orbitals or slight distortion can give a site a gradient or an asymmetry that the structure's symmetry forbids. Where it makes a site's atoms differ, the largest is given. An NQR line leaves out the hyperfine field of that order, which would split it.", "The remaining notes are on the crystal's structure and ground state.", "r²SCAN puts the magnetic metals Cr, Fe and Co too low in energy beside many of their compounds, so one that has been made can seem unstable, most of all where that element is among its competing phases.", "r²SCAN can give a metal moments that are too large, or that the real one lacks, and can choose the wrong order."], "caution": "Some of these results are doubtful; see the notes after them.", "structure": {"cell": {"a": 6.294, "b": 3.854, "c": 7.087, "beta": 91.08}, "sites": [["Hf", "1a", 0, 0, 0], ["Hf", "1a", 0.4902, 0, 0.8571], ["Hf", "1b", 0.5254, 0.5, 0.4765], ["Co", "1a", 0.3903, 0, 0.2302], ["Co", "1a", 0.8578, 0, 0.6239], ["Co", "1b", 0.1766, 0.5, 0.7317], ["Co", "1b", 0.6652, 0.5, 0.1118], ["As", "1a", 0.2207, 0, 0.5352], ["As", "1a", 0.765, 0, 0.3021], ["As", "1b", 0.2859, 0.5, 0.0725], ["As", "1b", 0.7924, 0.5, 0.7933]], "relaxed_in": "r²SCAN", "starting_structure": "a calculated one from the Open Quantum Materials Database"}, "values": {"sites": {"Hf1": {"Vzz_1e21_V_per_m2": 7.0, "asymmetry": 0.9, "isotope": "177Hf", "quadrupole_coupling_size_MHz": 570, "highest_NQR_line_MHz": 112}, "Hf2": {"Vzz_1e21_V_per_m2": -10.4, "asymmetry": 0.3, "isotope": "177Hf", "quadrupole_coupling_size_MHz": 849, "highest_NQR_line_MHz": 180}, "Hf3": {"Vzz_1e21_V_per_m2": -16.4, "asymmetry": 0.9, "isotope": "177Hf", "quadrupole_coupling_size_MHz": 1335, "highest_NQR_line_MHz": 261}, "Co1": {"Vzz_1e21_V_per_m2": 3.59, "asymmetry": 0.83, "isotope": "59Co", "quadrupole_coupling_size_MHz": 36.4, "highest_NQR_line_MHz": 7.23}, "Co2": {"Vzz_1e21_V_per_m2": 4.99, "asymmetry": 0.43, "isotope": "59Co", "quadrupole_coupling_size_MHz": 50.7, "highest_NQR_line_MHz": 10.7}, "Co3": {"Vzz_1e21_V_per_m2": -4.13, "asymmetry": 0.89, "isotope": "59Co", "quadrupole_coupling_size_MHz": 42.0, "highest_NQR_line_MHz": 8.22}, "Co4": {"Vzz_1e21_V_per_m2": 3.52, "asymmetry": 0.55, "isotope": "59Co", "quadrupole_coupling_size_MHz": 35.8, "highest_NQR_line_MHz": 7.42}, "As1": {"Vzz_1e21_V_per_m2": 5.09, "asymmetry": 0.03, "Vzz_axis": "at 75° to its shortest bond (to Co)", "isotope": "75As", "quadrupole_coupling_size_MHz": 38.3, "highest_NQR_line_MHz": 19.1}, "As2": {"Vzz_1e21_V_per_m2": -9.02, "asymmetry": 0.69, "Vzz_axis": "at 47° to its shortest bond (to Co)", "isotope": "75As", "quadrupole_coupling_size_MHz": 67.9, "highest_NQR_line_MHz": 36.5}, "As3": {"Vzz_1e21_V_per_m2": 8.04, "asymmetry": 0.41, "Vzz_axis": "towards a neighbouring Co", "isotope": "75As", "quadrupole_coupling_size_MHz": 60.5, "highest_NQR_line_MHz": 31.1}, "As4": {"Vzz_1e21_V_per_m2": -2.3, "asymmetry": 0.44, "Vzz_axis": "along b", "isotope": "75As", "quadrupole_coupling_size_MHz": 17.3, "highest_NQR_line_MHz": 8.94}}}, "ground_state": {"method": "r²SCAN", "program": "dft", "energy_above_hull_meV_per_atom": 78, "magnetic_order": "ferromagnetic", "kind_of_order_is_decided_in_this_method": false}, "notes_on_the_results": {"notes": ["By Löwdin's projections, As1's p orbital along the axis of Vzz holds 1.24 electrons, and the two across it 1.30 each on average; As2's p orbital along the axis of Vzz holds 1.34 electrons, and the two across it 1.24 each on average; As3's p orbital along the axis of Vzz holds 1.24 electrons, and the two across it 1.30 each on average. These counts move charge from anions to cations, so they compare only between sites with like neighbours, and to about 0.03 electron. In our tests an imbalance of under 0.2 electron followed the gradient poorly.", "At Hf1, Hf2, Hf3, Co1, Co2, Co3 and Co4, a coarser mesh of k-points may change the gradient by up to a quarter, or by 0.04 × 10²¹ V/m² where it is small.", "Where the asymmetry is near 1, Vzz's sign and axis say little.", "The remaining notes are on the crystal's structure and ground state.", "The magnetic order is undecided, since the lowest states are too close to rank with confidence."]}, "run_times": {"this_property": ["r²SCAN single point with electric field gradients, 2 runs (11 atoms, spin-polarised): 84 s (504 k-points) and 6.2 min (1,080 k-points) on 16 vCPUs.", "r²SCAN single point (11 atoms, 512 k-points, spin-polarised): 1.7 min on 16 vCPUs (AMD EPYC).", "Together these used 2.5 vCPU-hours."]}}